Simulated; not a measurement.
{"formula": "Mo3Si", "space_group": "Pm-3n", "property": "relaxed structure and ground state", "method": {"name": "r²SCAN", "program": "dft", "in_general": "The crystal is relaxed with density functional theory in a plane-wave PAW code, using r²SCAN, a meta-GGA functional, with spin. DFT starts from a learned potential's guess (PET-MAD or PET-OMat) where that lies near the starting structure, and from the starting structure too where the guess goes far. A few collinear magnetic orders are tried wherever a moment survives, and the relaxation keeps the starting symmetry unless such an order lowers it. All this is at 0 K, for perfectly ordered crystals, without zero-point energy, spin–orbit coupling, a Hubbard U or long-range dispersion forces."}, "structure": {"cell": {"a": 4.885}, "sites": [["Mo", "6c", 0.25, 0, 0.5], ["Si", "2a", 0, 0, 0]], "relaxed_in": "r²SCAN", "starting_structure": "a measured one from the Crystallography Open Database", "before_relaxation": {"space_group": "Pm-3n", "cell": {"a": 4.889}, "sites": [["Mo", "6c", 0.25, 0, 0.5], ["Si", "2a", 0, 0, 0]]}}, "values": {"volume_Å3_per_atom": 14.57, "density_g_per_cm3": 9.0, "formation_energy_eV_per_atom": -0.329, "cohesive_energy_eV_per_atom": 5.72, "band_gap_eV": 0.0, "magnetic_order": "none"}, "measured": ["Measured at an unlisted temperature: a = 4.889 Å (Dopovidi Akademii Nauk Ukrains'koi RSR, Seriya A: Fiziko-Tekhnichni ta Matematichni Nauki, page 553, 1970; COD 1539541). The relaxed volume is 0.2% smaller."], "notes_on_the_results": {"notes": ["Relaxed Mo₃Si: space group Pm-3n, 8 atoms in the primitive cell, 14.57 Å³ per atom, 9.00 g/cm³", "Neighbours: Mo has 10 Mo (2 at 2.44 and 8 at 2.99 Å) and 4 Si at 2.73 Å. Si has 12 Mo at 2.73 Å [icosahedron].", "Formation energy: −0.329 eV per atom, from bcc Mo (space group Im-3m) and Si (space group Fd-3m).", "Magnetism: no moments. No lower state came from starting with parallel spins.", "Band gap (r²SCAN): none, so it is a metal. The density of states at the Fermi level, averaged over about 0.1 eV, is 0.44 per eV per atom."]}, "run_times": {"this_calculation": ["r²SCAN single point, 5 runs (8 atoms): from 3 s (5×5×5 k-mesh, spin-polarised) to 8 s (7×7×7 k-mesh, spin-polarised, light settings) on 4 vCPUs, summing to 25 s.", "r²SCAN relaxation (8 atoms, 500 k-points, 5 steps): 11 s on 4 vCPUs (Intel Xeon Platinum 8124M).", "r²SCAN single point with band energies (8 atoms, 500 k-points, bands at 85 k-points): 8 s on 4 vCPUs (Intel Xeon 6975P-C).", "Together these used 2.9 vCPU-minutes."]}}